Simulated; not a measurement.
{"formula": "MgPt5Ag2", "space_group": "I4/mmm", "property": "orbital make-up of the electronic states", "method": {"name": "r²SCAN, with Löwdin's projections of the states", "program": "our DFT code", "known_error": "In our tests on 61 crystals, our DFT code and VASP agreed within 0.05 eV on a centre and 1 point on a share nine times in ten, but another choice of orbitals often changes a share by 10 to 60% of itself, and typically moves a centre by 0.1 eV, or by 0.3 for an early metal's d and 0.7 for a metal's p."}, "notes": ["Our DFT code projects the states on free atoms' orbitals, made orthogonal by Löwdin's method, and our own script averages over energy, so counts and shares are approximate.", "A shell's centre is the mean energy of the middle 80% of its filled states, over all its element's atoms, and its marks are the means around their 10% and 90% points. Its count includes its share of the bonds, so a formally empty shell has one too.", "Energies are from the Fermi level, and states are counted down to −12 eV. A shell may have gaps between its marks, so its centre is a mean and needn't be a level. Weight in a distant band can pull a mark far out, and the centre too.", "Densities of states are of both spins, and are converged to about 5%, except beside narrow peaks and in dips. Those at the Fermi level are averaged over about 0.1 eV, so beside a steep edge they take in its tail.", "The rest of the states lies in shells that aren't named, such as most elements' outer s, or in no orbital, as between the atoms. Most metals' empty p shells aren't projected on, so their neighbours' counts and shares take in part of that weight.", "These states are calculated without spin–orbit coupling, which would split Pt 5d."], "values": {"filled_shells": {"Pt 5d": {"electrons_per_atom": 9.1, "centre_eV": -3.08, "lower_mark_eV": -5.5, "upper_mark_eV": -1.0}, "Ag 4d": {"electrons_per_atom": 9.8, "centre_eV": -4.5, "lower_mark_eV": -6.0, "upper_mark_eV": -2.4}}, "states_at_the_fermi_level_per_eV_per_atom": 0.84, "mean_states_per_eV_per_atom_in_ranges_from_the_fermi_level": {"−1.5 to 0 eV": 0.98, "−0.3 to 0 eV": 0.66, "0 to 0.3 eV": 0.63, "0 to 1.5 eV": 0.37}, "shares_at_the_fermi_level_percent": {"Pt 5d": 82, "Ag 4d": 4, "the rest": 15}, "states_at_the_fermi_level_per_eV_per_atom_of_its_element": {"Pt 5d": 1.1, "Ag 4d": 0.12}}, "structure": {"cell": {"a": 3.961, "c": 15.988}, "sites": [["Mg", "2a", 0, 0, 0], ["Pt", "2b", 0, 0, 0.5], ["Pt", "8g", 0, 0.5, 0.1192], ["Ag", "4e", 0, 0, 0.2507]], "relaxed_in": "r²SCAN", "starting_structure": "a calculated one from the Alexandria database"}, "ground_state": {"method": "r²SCAN", "program": "our DFT code", "energy_above_hull_meV_per_atom": 50, "magnetic_order": "none"}, "notes_on_the_results": {"notes": ["Within 1.5 eV of the Fermi level the density of states, per eV and atom and averaged over about 0.1 eV, is highest (1.88) at −1.35 eV. Within 1.5 eV of the Fermi level it is lowest (0.22) at +1.40 eV."]}, "run_times": {"this_property": ["Our DFT code, r²SCAN single point with density of states (8 atoms, 9×9×9 k-mesh, 17×17×17 k-mesh for the density of states): 22 s on 16 vCPUs (AMD EPYC)."]}}